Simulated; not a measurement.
{"formula": "Bi2GeS4", "space_group": "Pnma", "property": "surface energy and band edges", "of": {"face": "(1 0 0)", "termination": "S, with Ge at 0.22 Å beneath it as cut"}, "method": {"name": "r²SCAN+rVV10 on a slab, with HSE06 for the band edges that are marked so", "program": "dft", "known_error": "In our tests on ten faces, ionisation energies were on average 0.4 eV off in HSE06 and 0.8 in r²SCAN, and up to 1.1 and 1.7 too low (MgO), and seven faces' affinities 0.3 and 0.4 eV off on average, and up to 0.9 and 1.2; the surface energy is untested."}, "notes": ["The cut parts a slightly buckled plane of atoms, and a face that ends in the whole plane can have very different values.", "The cut breaks 3.5 Bi–S (2.79 Å) bonds per nm², for the two new faces together.", "The slab is bare and stoichiometric. A learned potential (PET-OMat) chose its cut and starting positions, from which r²SCAN+rVV10 relaxed it, with its middle held. A reconstruction may have been missed.", "The remaining notes are on the crystal's structure and ground state.", "Without spin–orbit coupling, the gap in r²SCAN+rVV10 of a compound of Pb, Bi or Po can be far wider than the real one, as it is in PbTe and Bi₂Te₃.", "With spin–orbit coupling a gap in r²SCAN+rVV10 is usually too narrow, so it needn't be nearer the real one than the gap without."], "caution": "Some of these results are doubtful; see the notes after them.", "values": {"surface_energy_J_per_m2": 0.33, "ionisation_energy_eV": 5.62, "electron_affinity_eV": 4.55, "ionisation_energy_hse06_eV": 5.8, "electron_affinity_hse06_eV": 4.43, "gap_at_face_eV": 1.07, "tensile_surface_stress_averaged_over_directions_N_per_m": 0.2, "outer_atoms_move_out_from_slab_middle_A": {"S": 0.1}}, "structure": {"cell": {"a": 11.921, "b": 3.934, "c": 14.656}, "sites": [["Bi", "4c", 0.0642, 0.25, 0.1026], ["Bi", "4c", 0.0893, 0.25, 0.5978], ["Ge", "4c", 0.2247, 0.25, 0.8226], ["S", "4c", 0.0309, 0.25, 0.7844], ["S", "4c", 0.0602, 0.25, 0.408], ["S", "4c", 0.2569, 0.25, 0.2104], ["S", "4c", 0.3509, 0.25, 0.4867]], "relaxed_in": "r²SCAN+rVV10", "starting_structure": "a guess, made by putting other elements into another crystal's structure, and relaxing or resizing it with learned potentials", "slab": {"atoms": 56, "thickness_A": 23.8, "surface_cell": {"a": 3.93, "b": 14.66, "gamma": 90.0}}}, "ground_state": {"method": "r²SCAN+rVV10", "program": "dft", "energy_above_hull_meV_per_atom": 60, "magnetic_order": "none"}, "notes_on_the_results": {"notes": ["The surface stress isn't converged with thickness: a thinner slab gives -0.1 N/m.", "The values leave out spin–orbit coupling, which takes the crystal's gap from 1.07 to 0.71 eV, and can move both band edges.", "The remaining notes are on the crystal's structure and ground state.", "The ground state's band edges weren't searched for again with spin–orbit coupling, so its gap with that may be too wide."]}, "run_times": {"this_property": ["The learned potential PET-OMat, first guess at the structure, which DFT may not use (28 atoms): 10 s on 4 vCPUs (Intel Xeon).", "The learned potential PET-OMat, screening and relaxations of candidate slabs, 3 runs (at most 128 atoms): from 63 s (1 face) to 9.9 min (14 faces) on 16 vCPUs (AMD EPYC), summing to 13 min.", "r²SCAN+rVV10 relaxation in a fixed cell, 6 runs (cell with vacuum): from 31 s (28 atoms, 10 k-points, 7 steps) to 3.7 min (140 atoms, 4 k-points, 8 steps) on 16 vCPUs (AMD EPYC), summing to 9.4 min.", "r²SCAN+rVV10 single point, 8 runs: from 14 s (28 atoms, 28 k-points) to 92 s (140 atoms, 4 k-points, cell with vacuum) on 16 vCPUs (AMD EPYC), summing to 4.8 min.", "r²SCAN+rVV10 single point, 4 runs (28 atoms): from 29 s (24 k-points) to 61 s (10 k-points, cell with vacuum) on 4 vCPUs, summing to 2.8 min.", "r²SCAN+rVV10 single point with band energies, 4 runs: from 13 s (28 atoms, 24 k-points, bands at 1 k-point) to 3.5 min (140 atoms, 4 k-points, bands at 12 k-points, cell with vacuum) on 16 vCPUs (AMD EPYC), summing to 6.3 min.", "r²SCAN+rVV10 single point with band energies (28 atoms, 12 k-points, bands at 1 k-point): 21 s on 4 vCPUs (AMD EPYC).", "HSE06 single point with band energies (28 atoms, 12 k-points, bands at 8 k-points): 41 s on 32 vCPUs (AMD EPYC).", "HSE06 single point, 3 runs (cell with vacuum): from 70 s (28 atoms, 8 k-points) to 3.2 min (84 atoms, 2 k-points) on 16 vCPUs (AMD EPYC), summing to 6.0 min.", "Together these used 11 vCPU-hours.", "These runs were for 3 cuts of its faces together."]}}